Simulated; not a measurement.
{"formula": "K2Co3F8", "space_group": "C2/m", "property": "magnetic ground state among collinear orders", "method": {"name": "r²SCAN+U (U = 2.3 eV on Co)", "program": "dft", "known_error": "On oxides and halides with a U in our tests, it told rightly whether a magnet has a net moment or is an antiferromagnet in 158 of 184, missed measured ordered moments by 0.3 μB on average, and gave an order to 10 of 11 that really have none. Its competing phases and elements may have used any of our builds. Put on one zero, their energies agreed within 0.13 meV per atom in nine of ten, but about one magnetic run in fifty ended in another state."}, "notes": ["The moments are spins alone, and a site's is that within a sphere whose radius is about 0.4 of its atom's shortest bond.", "A label such as Co1 counts that element's sites, in the structure's order.", "In our tests on five chlorides and bromides, the gap in r²SCAN with a U was up to 1.5 eV too narrow. We have tested no fluoride, whose gap may be several eV too narrow."], "caution": "Some of these results are doubtful; see the notes after them.", "structure": {"cell": {"a": 12.31, "b": 6.361, "c": 5.391, "beta": 108.96}, "sites": [["K", "4i", 0.2759, 0, 0.8299], ["Co", "2a", 0, 0, 0], ["Co", "4h", 0, 0.2561, 0.5], ["F", "4i", 0.0906, 0, 0.4065], ["F", "4i", 0.3988, 0, 0.5288], ["F", "8j", 0.0924, 0.2197, 0.8849]], "relaxed_in": "r²SCAN+U (U = 2.3 eV on Co)", "starting_structure": "a calculated one from the Alexandria database"}, "values": {"magnetic_order": "ferromagnetic", "kind_of_order_is_decided_in_this_method": false, "net_moment_μB_per_formula_unit": 9.0, "magnetisation_T": 0.53, "site_moments_μB": {"Co1": 2.64, "Co2": 2.64, "F1": 0.07, "F2": 0.06, "F3": 0.06}, "list_of_orders": [{"order": "spins opposed in none of the Co2–Co2 pairs at 3.10 Å, none of the Co1–Co2 pairs at 3.15 Å, all at 6.06 Å and all of the Co2–Co2 pairs at 6.16 Å", "energy_meV_per_magnetic_atom": 0.0}, {"order": "parallel spins", "energy_meV_per_magnetic_atom": 0}, {"order": "spins opposed in all of the Co2–Co2 pairs at 3.10 Å, none of the Co1–Co2 pairs at 3.15 Å, half at 6.06 Å and half of the Co2–Co2 pairs at 6.16 Å", "energy_meV_per_magnetic_atom": 0.4}]}, "ground_state": {"method": "r²SCAN+U", "program": "dft", "energy_above_hull_meV_per_atom": 54}, "notes_on_the_results": {"notes": ["By their coarse meshes of k-points, the list's energies can be several meV off.", "The magnetic order is undecided, since the lowest states are too close to rank with confidence. One of them has opposed spins and no net moment, and the values are for another.", "This is the lowest state found from 14 collinear starts. The list's distances and energies, per Co, are from rougher runs with fewer k-points, on the structure relaxed from parallel spins. With the full k-points, and relaxed only where that promised a gain, the best other state lies within 0.1 meV per Co of it. In the rougher runs, an opposed order at +2.0 meV per Co has a gap in r²SCAN+U that is 0.14 eV wider than parallel spins'. The list leaves out further states, from +1.1 up.", "The electrons with a U may settle in several states, and this is the lowest that a search found in this cell."]}}